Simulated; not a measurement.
{"formula": "Ba2UO2N2", "space_group": "I4/mmm", "property": "effective masses", "method": {"name": "r²SCAN without spin–orbit coupling or phonons, as the bare bands' conductivity masses, averaged over each edge's carriers at 300 K", "program": "The DFT code and BoltzTraP2 26.3.1"}, "notes": ["A carrier's mass is the harmonic mean over directions.", "The distance to the next band is the least at one k-point, among the states within 0.1 eV of the edge.", "Values are capped at 50 mₑ. A heavier mass is only rough, and the interpolation's noise can make it far too light.", "In reality an actinide's 5f bands are much changed by spin–orbit coupling and by correlation, which are left out, so the figures for any edge that is made of them are only a rough guide.", "Coordinates of k are in the reciprocal axes of the conventional cell.", "The remaining notes are on the crystal's structure and ground state.", "In our tests against measurement, r²SCAN bound U₂N₃ too strongly, by 0.12 to 0.15 eV per atom, though it had UN's formation energy right.", "The gap in r²SCAN is typically 20 to 30% too narrow, by our tests.", "With spin–orbit coupling a gap in r²SCAN is usually too narrow, so it needn't be nearer the real one than the gap without."], "caution": "Some of these results are doubtful; see the notes after them.", "structure": {"cell": {"a": 4.281, "c": 13.803}, "sites": [["Ba", "4e", 0, 0, 0.352], ["U", "2a", 0, 0, 0], ["O", "4e", 0, 0, 0.1587], ["N", "4c", 0, 0.5, 0]], "relaxed_in": "r²SCAN", "starting_structure": "a calculated one from the Alexandria database"}, "values": {"electron_mass_mₑ": "over 50", "electron_masses_by_direction_mₑ": {"in the ab plane": "over 50", "along c": "over 50"}, "electron_density_of_states_mass_mₑ": 46, "effective_density_of_conduction_states_at_300_K_per_cm3": 7.8e+21, "conduction_bottom_at": "zone-boundary point k = (0, 0, 1)", "distance_to_the_next_conduction_band_eV": 0.22, "hole_mass_mₑ": 0.49, "hole_masses_by_direction_mₑ": {"in the ab plane": 0.33, "along c": "over 50"}, "hole_density_of_states_mass_mₑ": 1.6, "effective_density_of_valence_states_at_300_K_per_cm3": 5e+19, "valence_top_at": "zone-boundary point k = (0.5, 0.5, 0.5)", "distance_to_the_next_valence_band_eV": 1.33}, "ground_state": {"method": "r²SCAN", "program": "dft", "energy_above_hull_meV_per_atom": 0, "magnetic_order": "none"}, "notes_on_the_results": {"notes": ["Electrons, whose edge lies at the zone-boundary point k = (0, 0, 1): 170 mₑ in the ab plane and 590 along c, with a harmonic mean of 220. Their density-of-states mass, with all bands and valleys, is 46.0 mₑ. At the edge's own wavevector, the next band lies 1.03 eV higher. Among the states within 0.1 eV of the edge, that vertical distance falls to about 0.22 eV.", "Holes, whose edge lies at the zone-boundary point k = (0.5, 0.5, 0.5): 0.33 mₑ in the ab plane and 25000 along c, with a harmonic mean of 0.49. Their density-of-states mass, with all bands and valleys, is 1.57 mₑ. At the edge's own wavevector, the next band lies 1.72 eV lower. Among the states within 0.1 eV of the edge, that vertical distance falls to about 1.33 eV.", "HSE06 puts the conduction bottom at zone-boundary point k = (0.5, 0.5, 0), so the electrons' masses may differ from these.", "HSE06 puts the valence top at zone-boundary point k = (0.5, 0.5, 0), so the holes' masses may differ from these."], "on_the_method": {"known_error": "We have no test on bands as narrow as its electrons', whose masses depend strongly on the functional, and whose real carriers often hop as small polarons."}}, "run_times": {"this_property": ["r²SCAN single point with band energies, 5 runs (7 atoms, 72 k-points): from 3 s (bands at 1 k-point) to 13 s (bands at 98 k-points) on 4 vCPUs, summing to 42 s.", "r²SCAN single point with band energies, 2 runs (7 atoms, 72 k-points, bands at 320 k-points): 9 to 21 s each on 16 vCPUs (Intel Xeon).", "BoltzTraP2, band interpolation and Boltzmann transport (7 atoms, 7 bands, 408 irreducible k-points): 15 s on 4 vCPUs (AMD EPYC).", "Together these used 12 vCPU-minutes."]}}